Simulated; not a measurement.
{"formula": "Sc2CuSi", "space_group": "Amm2", "property": "Bader charges", "method": {"name": "r²SCAN, with Bader's analysis of the density", "program": "our DFT code", "known_error": "In our tests on over 100 crystals, our DFT code's and VASP's mean charges of an element differed by 0.01 e in the median, and by about 0.3 e at most, in perchlorates, where our DFT code's match a calculation with all the electrons."}, "notes": ["A Bader charge is not an oxidation state: in a salt it's usually smaller, and in an alloy it also counts how the atoms share the space.", "Our own script averages the atoms' charges, and gives any maximum of the density on a bond between two like atoms of a non-metal or metalloid to those atoms.", "Electrons between the atoms, as in an electride, count as an atom's unless the density has a maximum there."], "values": {"mean_charges_e": {"Sc": 1.55, "Cu": -1.45, "Si": -1.65}, "mean_basin_volumes_Å3": {"Sc": 12.0, "Cu": 23.1, "Si": 26.0}}, "structure": {"cell": {"a": 3.872, "b": 3.779, "c": 9.995}, "sites": [["Sc", "2a", 0, 0, 0], ["Sc", "2b", 0.5, 0, 0.2823], ["Cu", "2a", 0, 0, 0.7134], ["Si", "2b", 0.5, 0, 0.5676]], "relaxed_in": "r²SCAN", "starting_structure": "a calculated one from the Alexandria database"}, "ground_state": {"method": "r²SCAN", "program": "our DFT code", "energy_above_hull_meV_per_atom": 37, "magnetic_order": "none"}, "run_times": {"this_property": ["Our DFT code, r²SCAN single point with Bader charges (4 atoms, 2,880 k-points): 67 s on 4 vCPUs (Intel Xeon)."]}}